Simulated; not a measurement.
{"formula": "BaSr2Ca", "space_group": "Fm-3m", "property": "surface energy and work function", "of": {"face": "(1 1 1)", "terminations": ["Sr, with Ca at 1.37 Å beneath it as cut", "Ba, with Sr at 1.37 Å beneath it as cut"]}, "method": {"name": "r²SCAN on a slab", "program": "dft", "known_error": "In our r²SCAN tests, work functions were 0.2 eV too low on average and up to 0.7 (37 faces of 16 crystals), and five elements' mean surface energies within 21% of measurement; compounds' are untested."}, "notes": ["The surface stress is rough: in our test on one face of a metal, it went from 0.8 to 1.9 N/m with the mesh and the thickness.", "The cut breaks 10.2 Ba–Sr (4.12 Å), 7.7 Ba–Ca (4.76 Å), 7.7 Sr–Sr (4.76 Å) and 5.1 Sr–Ca (4.12 Å) bonds per nm², for the two new faces together.", "The slab's two sides differ, so its energy and stress are their means, and any pair of numbers is in the order of the terminations.", "The slab is bare and stoichiometric. A learned potential (PET-OMat) chose its cut and starting positions, from which r²SCAN relaxed it, with its middle held. A reconstruction may have been missed, and no other thickness was tried."], "values": {"mean_surface_energy_J_per_m2": 0.46, "work_function_eV": [2.41, 2.26], "mean_tensile_surface_stress_averaged_over_directions_N_per_m": 0.3, "outer_atoms_move_out_from_slab_middle_A": [{"Sr": -0.07}, {"Ba": 0.23}]}, "structure": {"cell": {"a": 9.514}, "sites": [["Ba", "4a", 0, 0, 0], ["Sr", "8c", 0.25, 0.25, 0.25], ["Ca", "4b", 0.5, 0.5, 0.5]], "relaxed_in": "r²SCAN", "starting_structure": "a calculated one from the Alexandria database", "slab": {"atoms": 12, "thickness_A": 16.5, "surface_cell": {"a": 6.73, "b": 6.73, "gamma": 120.0}}}, "ground_state": {"method": "r²SCAN", "program": "dft", "energy_above_hull_meV_per_atom": 28, "magnetic_order": "none"}, "notes_on_the_results": {"notes": ["Another cut of this face gives 0.46 J/m²."]}, "run_times": {"this_property": ["The learned potential PET-OMat, first guess at the structure, which DFT may not use (4 atoms): 14 s on 4 vCPUs (AMD EPYC).", "The learned potential PET-OMat, screening and relaxations of candidate slabs, 3 runs (at most 112 atoms): from 22 s (1 face) to 69 s (9 faces) on 16 vCPUs (Intel Xeon), summing to 2.0 min.", "r²SCAN relaxation in a fixed cell, 5 runs (cell with vacuum): from 12 s (12 atoms, 36 k-points, 4 steps) to 3.0 min (24 atoms, 24 k-points, 4 steps) on 16 vCPUs, summing to 4.3 min.", "r²SCAN single point, 6 runs: from 18 s (12 atoms, 81 k-points, cell with vacuum) to 85 s (24 atoms, 45 k-points, cell with vacuum) on 16 vCPUs, summing to 4.6 min.", "r²SCAN single point, 4 runs: from 17 s (4 atoms, 972 k-points) to 30 s (4 atoms, 1,080 k-points) on 4 vCPUs (AMD EPYC), summing to 92 s.", "Together these used 3.0 vCPU-hours.", "These runs were for 5 cuts of its faces together."]}}